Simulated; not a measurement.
{"formula": "Bi2P4O13", "space_group": "C2/c", "property": "point defect", "of": {"defect": "Sn on Bi's site"}, "method": {"name": "r²SCAN supercell at one k-point, searched from several starting structures in PBEsol, relaxed in VASP, given its energies by single points in our DFT code, corrected for its size, and set against HSE06's band edges", "program": "VASP 6.6.1 for the supercells' structures, with our DFT code for their energies, our DFT code for the band edges and the permittivity, and pydefect 0.10.1 for the correction", "known_error": "Twenty donors' levels were 0.15 eV from measured ones on average, but the seven deeper than 0.1 eV were 0.4 off and the worst 1.4; formation energies were 0.5 eV off for Schottky and Frenkel pairs, nearly all in halides, and a like calculation of neutral oxygen vacancies was 0.8 eV off. All those tests but the oxygen vacancies' had VASP's energies for the supercells, and not our DFT code's. The cells weren't relaxed again in our DFT code, which would usually change the energies only slightly. A capture's relaxation and emission peak are more sensitive to that."}, "notes": ["Charges from +1 to −1 were calculated, in a supercell of 114 atoms whose images lie 12.0 Å apart. There, at one mean-value k-point, away from Γ, VASP relaxed nine defect structures with PBEsol, and then, with r²SCAN, the best at each charge that the defect held. A relaxation stops, often at its first step in the second functional, once it is predicted to gain under 4 meV more in the first or 8 meV in the second, and that gain is counted. One that runs out of steps may have up to 50 meV left. The size correction (after Kumagai and Oba) uses a static permittivity of 10.0 to 17.5 by axis.", "Only the nearest neighbours are listed, so longer bonds may be left out. In such a compound of Bi, HSE06's gap may be too wide as well as too narrow, and the levels' depths err with it. The edges' error also passes into the formation energies of charged states, and of those with a shallow or localised carrier.", "The remaining notes are on the crystal's structure and ground state.", "With spin–orbit coupling a gap in r²SCAN is usually too narrow, so it needn't be nearer the real one than the gap without."], "values": {"host_band_gap_eV": 6.33, "stable_charges": [1, -1], "further_charges_may_be_stable": true, "transition_levels": [{"charges": "+1/-1", "above_valence_band_eV": 2.79, "below_conduction_band_eV": 3.54}], "formation_energy_with_fermi_level_at_valence_band_top_eV": {"+1": -1.36, "0": 1.49, "-1": 4.22}, "formation_energy_with_fermi_level_in_mid_gap_eV": 1.05, "growth_for_these_energies": {"favours_the_defect": "most", "chemical_potentials_from_elements_at_0_K_eV": {"Sn": -0.35, "Bi": 0.0}, "in_equilibrium_with": ["elemental Bi", "elemental P", "solid SnP₂O₇ from the Materials Project"]}, "capture_of_a_carrier": {"charge_before": 0, "captures": "electron", "zero_phonon_line_eV": 3.6, "relaxation_energy_eV": 1.47, "mean_phonon_energy_meV": 72, "huang_rhys_factor": null, "classical_barrier_to_nonradiative_capture_eV": null, "emission_peak_if_radiative_eV": 2.13, "emission_width_at_300_K_eV": 0.81}}, "structure": {"cell": {"a": 12.035, "b": 6.906, "c": 13.291, "beta": 106.4}, "sites": [["Bi", "8f", 0.1963, -0.0003, 0.0597], ["P", "8f", 0.0105, 0.3569, 0.3632], ["P", "8f", 0.2303, 0.4942, 0.1592], ["O", "4e", 0, 0.267, 0.25], ["O", "8f", 0.0018, 0.1941, 0.4343], ["O", "8f", 0.0966, 0.4994, 0.1569], ["O", "8f", 0.112, 0.4926, 0.3935], ["O", "8f", 0.1999, 0.0061, 0.7272], ["O", "8f", 0.2476, 0.1802, 0.9025], ["O", "8f", 0.249, 0.3276, 0.5988]], "relaxed_in": "r²SCAN", "starting_structure": "a measured one from the Crystallography Open Database"}, "ground_state": {"method": "r²SCAN", "program": "our DFT code", "energy_above_hull_meV_per_atom": 0, "magnetic_order": "none"}, "notes_on_the_results": {"notes": ["Aligned by the mean electrostatic potential, HSE06's valence-band top lies 0.78 eV below r²SCAN's, and its conduction-band bottom 0.23 eV above r²SCAN's, whose gap is 5.32 eV with the supercell's settings. These values leave out spin–orbit coupling, which narrows the ground state's gap by 1.00 eV. Unless it is said below, a deep level stays put while those edges move, so its depth changes by that edge's shift.", "The formation energies and levels are from single points in our DFT code with r²SCAN, at the same k-point, on the structures that VASP relaxed: the perfect cell's and the defect's at charges of +1, 0 and −1. The elements' energies are our DFT code's too, as the chemical potentials are. The structures, the spins, the orbitals that decide which states count and the relaxation that follows a capture are VASP's. So are r²SCAN's own gap and band edges above, and the energy by which the perfect crystal traps a carrier, which therefore compares only roughly with the energies here.", "The level (+1/−1) takes more than one electron at once, but there the charge 0 lies 0.06 eV higher, so near that a negative U isn't shown.", "At a charge of −1, it has 6 O at 2.21 to 2.81 Å, where Bi had 6 O at 2.21 to 2.66 Å. At a charge of +1, it has 7 O at 2.07 to 2.29 Å, where Bi had 6 O at 2.21 to 2.66 Å (of which 1 O is now 3.29 Å away).", "At a charge of 0 the defect can capture an electron from the conduction-band bottom, which frees 3.60 eV. The atoms then move, by 3.8 amu^½ Å in mass-weighted distance, and give 1.47 eV to phonons, so the emission peaks at 2.13 eV. Of that relaxation, 0.43 eV is the correction for the cell's size, mostly for the ions' polarisation beyond it. The motion and its forces are only those within the cell. By the forces that set off that motion, the phonons' mean energy is 72 meV. That makes the band 0.76 eV wide at half its height in the cold, and 0.81 eV at 300 K. The classical barrier to capture and the Huang–Rhys factor are too sensitive to the small forces that were left on the initial structure to be given. Any error in HSE06's gap passes into these energies. This capture is at the level (0/−1), 2.73 eV above the valence-band top and 3.60 eV below the conduction-band bottom. That isn't among the levels above, since the state at a charge of 0 misses being stable by 0.06 eV where it comes nearest. In that state, with one unpaired electron and 57% of the atoms' spin on one Sn, it has 6 O at 2.06 to 2.69 Å, where Bi had 6 O at 2.21 to 2.66 Å. Stiff modes rule the phonons' mean energy, so a Huang–Rhys factor made from it would be a lower bound. The electron is taken from its band's edge, though by this method it first traps itself in this crystal, by 1.31 eV, which would lower the zero-phonon line by as much. In our tests in GaN, this method's emission peaks were 0.15 to 0.9 eV too low.", "O₂ is taken as no richer than at 1000 K and 1 bar, and all else is at 0 K. With the Fermi level less than 1.36 eV above the valence-band top, or less than 2.12 eV below the conduction-band bottom, its energy is below zero, so it would form until it had pushed the Fermi level back.", "The remaining notes are on the crystal's structure and ground state.", "Without spin–orbit coupling, a wide gap in r²SCAN of an oxide of Bi is typically within about 10% of the measured edge of absorption."]}, "run_times": {"this_property": ["Our DFT code, r²SCAN single point, 5 runs: from 23 s (38 atoms, 24 k-points) to 1.9 min (114 atoms, 1 k-point, spin-polarised) on 4 vCPUs, summing to 6.1 min.", "Our DFT code, r²SCAN single point (38 atoms, 72 k-points): 15 s on 16 vCPUs (AMD EPYC).", "Our DFT code, HSE06 single point with band energies (38 atoms, 15 k-points, bands at 5 k-points): 4.8 min on 16 vCPUs (AMD EPYC).", "Our DFT code, r²SCAN single point with band energies (38 atoms, 50 k-points, bands at 4 k-points): 34 s on 4 vCPUs (Intel Xeon 6975P-C).", "Our DFT code, r²SCAN DFPT Γ-point phonons, permittivity and Born charges with their ground state (38 atoms, 24 k-points, further k-points of its own for the field's response): 2.4 min on 16 vCPUs (AMD EPYC).", "pydefect, finite-size charge corrections, 10 runs: 2 to 3 s each on 4 vCPUs, summing to 23 s.", "Its runs, timed or not, include those on the perfect crystal, and any on an element, but not those behind its hull of competing phases."]}}